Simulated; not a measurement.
{"formula": "Fe2NiRuP2", "space_group": "Pmc2_1", "property": "Bader charges", "method": {"name": "r²SCAN, with Bader's analysis of the density", "program": "our DFT code", "known_error": "In our tests on over 100 crystals, our DFT code's and VASP's mean charges of an element differed by 0.01 e in the median, and by about 0.3 e at most, in perchlorates, where our DFT code's match a calculation with all the electrons."}, "notes": ["Sites are numbered by element in the order of the structure's list, and are given only where an element's atoms differ by 0.05 e or more.", "A Bader charge is not an oxidation state: in a salt it's usually smaller, and in an alloy it also counts how the atoms share the space.", "Our own script averages the atoms' charges, and gives any maximum of the density on a bond between two like atoms of a non-metal or metalloid to those atoms.", "Electrons between the atoms, as in an electride, count as an atom's unless the density has a maximum there.", "The remaining notes are on the crystal's structure and ground state.", "r²SCAN puts the magnetic metals Cr, Fe and Co too low in energy beside many of their compounds, so one that has been made can seem unstable, most of all where that element is among its competing phases.", "r²SCAN can give a metal moments that are too large, or that the real one lacks, and can choose the wrong order."], "values": {"mean_charges_e": {"Fe": 0.46, "Ni": 0.07, "Ru": 0.09, "P": -0.54}, "charges_of_unlike_sites_e": {"Fe1": 0.66, "Fe2": 0.27, "P1": -0.49, "P2": -0.6}, "mean_basin_volumes_Å3": {"Fe": 9.6, "Ni": 9.6, "Ru": 13.9, "P": 12.7}}, "structure": {"cell": {"a": 3.569, "b": 6.604, "c": 5.783}, "sites": [["Fe", "2a", 0, 0.0739, 0], ["Fe", "2b", 0.5, 0.1815, 0.335], ["Ni", "2a", 0, 0.3194, 0.6068], ["Ru", "2b", 0.5, 0.408, 0.9427], ["P", "2a", 0, 0.3612, 0.2224], ["P", "2b", 0.5, 0.1254, 0.7081]], "relaxed_in": "r²SCAN", "starting_structure": "a calculated one from the Open Quantum Materials Database"}, "ground_state": {"method": "r²SCAN", "program": "our DFT code", "energy_above_hull_meV_per_atom": 22, "magnetic_order": "ferromagnetic"}, "run_times": {"this_property": ["Our DFT code, r²SCAN single point with Bader charges (12 atoms, 660 k-points, spin-polarised): 62 s on 16 vCPUs (AMD EPYC)."]}}